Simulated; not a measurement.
{"fragment": "CO", "formula": "CO", "covered_by": "O*, 16 in the cell, or 15.0 a nm²", "face": "Rh(211)", "about": "Part of a network of reactions for the thermal atomic layer deposition of Rh on itself. The slab was cut from the crystal at rev-vdW-DF2's lattice (a = 3.811 Å), and is 8.4 Å thick, with its lowest 50% of atoms held. It has (111) terraces three atoms wide, between (100) steps. In rev-vdW-DF2's tests of this slab with Cl, CO and an adatom, a finer k-mesh than the energies' moved an energy of adsorption by up to 0.02 eV (1.3%), a wider cell (where the site was the same) by 0.006 eV (0.4%), and more held layers by 0.03 eV (1.7%), where the percentages are of those energies' mean size. The clean slab has no moment in rev-vdW-DF2, but r²SCAN+rVV10 has a magnetic state that is 2 meV an atom lower, which isn't used.", "method": "Plane-wave PAW DFT in our DFT code. rev-vdW-DF2 made the structures and vibrations, from starts that learned potentials proposed, and r²SCAN+rVV10, optB88-vdW and RPBE are single points on those structures. optB88-vdW is close kin to rev-vdW-DF2, so their agreement shows little. RPBE has no dispersion, so it binds large fragments too weakly, to the slab and to each other. A star marks what is adsorbed. Energies are electronic, with no zero-point energy unless they say so. PET-MAD ran with D3 dispersion. The slab is Rh72, with its lowest 36 atoms held, in a cell of 1.07 nm² by 25 Å, with a dipole correction. Its k-mesh is 2×2 shifted for structures and 3×3 for energies, which are extrapolated from a Gaussian smearing of 0.2 eV. Each energy had a search for lower electronic states. rev-vdW-DF2's also tested for a magnet, and the other methods have spin only where it found one. In a bond or a structure the slab's atoms are marked (s) and the layer's (l), and z is from the slab's highest atom under the layer alone. Atoms count as bonded within 1.22 times the sum of their covalent radii plus 0.1 Å, and hollows of different stacking aren't told apart. Wavenumbers are with the slab held still, so by the reduced mass the stretch of a bond to one of its atoms is too low, by up to about half where that atom is much the lighter. The layer is held still too, so the stretch of a heavy atom's bond to one of its light atoms can be several times too low. The layer's copies are spectators, and whatever the equation names is added to them. Every structure has that same count, which stay whole on the slab but are arranged anew, and its energy is taken against the layer alone, as its own search arranged it, which needn't be the lowest way. What is added can squeeze the spectators into the rest of a small cell, which can cost more than on a wide face at this coverage. Only a metal atom that is added, bare or in a complex, may bond to spectators, and not if one of its ligands is their like. Any other bond to one counts as another species, and so as another step. Whether such a layer would form, or last at a process's temperature, isn't tested here.", "the_layer_alone_in_rev-vdW-DF2": {"copies_by_their_bonds": {"O to 3 Rh": 10, "O to 2 Rh": 4, "O to 4 Rh": 2}}, "known_errors": ["Against 9 binding energies of H, O and small molecules on Ru, Rh and Ir, derived from measurements, the mean absolute error was 0.33 eV (29% of the mean size) in rev-vdW-DF2, 0.49 (43%) in r²SCAN+rVV10, 0.33 (29%) in optB88-vdW and 0.29 (25%) in RPBE. In rev-vdW-DF2, all of them were too strong. RPBE's error is mostly that of NH₃ and two alkanes, which it binds too weakly or not at all. In rev-vdW-DF2, 7 differences between them of over 0.2 eV (0.61 on average) were 25% off, and 100% had the right sign. So rev-vdW-DF2 missed our pass mark (0.2 eV and 25%, with differences under 50% off and 85% right in sign). Trends between faces are barely tested. No measured case had a halogen, a precursor or a large ligand, or was on Mo or a compound.", "That check is of clean faces. Among spectators only two values were checked, water's binding among O on Ru and CO's barrier to burning among O on Rh (with 0.44 of a layer, against the measured 0.5), and the mean absolute error was 0.18 eV (20% of the mean size) in rev-vdW-DF2, 0.33 (37%) in r²SCAN+rVV10, 0.18 (21%) in optB88-vdW and 0.27 (30%) in RPBE. These are too few for a pass.", "A lower arrangement may exist. A fragment that is no step's reactant has seldom had such a start.", "Of 161 random states and tops on covered faces, a search twice as long from another seed found one lower by over 0.1 eV for 29 (18%), by 1.12 eV at most, and only a higher one for 25. It found one for 1 of the 2 that had none.", "In 14 random cases with no spin in the narrower cells, VASP's r²SCAN+rVV10 gave the saddles' heights over their two ends within 0.008 eV of this program's on average (1.0% of their mean size), and 0.04 eV at worst."], "search": "The learned potential PET-MAD relaxed 124 starts, and then 64 changes to the lowest. Some were set aside, as two spectators came within bonding distance (16 starts); it bonded to a spectator (3 starts); a spectator rose out of contact with the slab (1 start); one of the slab's atoms left its site (1 start). Another learned potential relaxed the lowest again. DFT relaxed 5 of the proposed structures.", "reaction": "CO(g) → CO*", "its_energy_eV": {"covered": {"rev-vdW-DF2": -1.04, "r²SCAN+rVV10": -1.28, "optB88-vdW": -0.95, "RPBE": -0.43, "range": "0.85 eV, 92% of their mean size (0.33 eV without RPBE)", "signs": "agree"}, "clean": {"rev-vdW-DF2": -2.17, "r²SCAN+rVV10": -2.37, "optB88-vdW": -2.11, "RPBE": -1.76}}, "rise_from_the_clean_face_eV": {"rev-vdW-DF2": 1.13, "r²SCAN+rVV10": 1.09, "optB88-vdW": 1.16, "RPBE": 1.32, "range": "0.23 eV, 20% of their mean size (0.07 eV without RPBE)", "signs": "agree"}, "in_rev-vdW-DF2": {"bonded": "C to 2 Rh", "bonded_on_the_clean_face": "C to 2 Rh", "bonds_to_the_slab_Å": {"C1–Rh(s)": [2.05, 2.05]}, "own_bonds_Å": {"C1–O2": 1.15}, "bader_charge_e": -0.04, "bader_charges_e": {"C1": 0.98, "O2": -1.02}, "work_function_eV": {"the_layer_alone": 6.7, "with_it": 6.77}, "wavenumbers_cm-1": "61 190 342 424 443 1961", "to_the_nearest_spectators_Å": ["C1–O(l) 2.62", "C1–O(l) 2.66", "C1–O(l) 2.66"], "structure_Å": "C1 0.00 0.00 1.22; O2 0.24 0.29 2.31; Rh(s) -1.39 0.38 -0.23; Rh(s) 0.65 -1.29 -0.23; O(l) 1.19 1.46 -0.60; O(l) -2.00 1.73 0.97; O(l) 2.10 -1.61 0.96"}, "notes_on_the_results": {"doubts": ["In rev-vdW-DF2 2 of 5 starts of CO* didn't stay as they were. The lowest of those moved an atom of the surface by 1.9 Å, 0.64 eV above the given state."]}, "run_times": ["a search for a fragment's layers with the learned potential PET-MAD (97 atoms): 5,657 s on 16 vCPUs (AMD EPYC).", "anneals by molecular dynamics, and relaxations with a learned potential, and not DFT (88 atoms): 49 s on one shared H100.", "relaxations with a learned potential, and not DFT, 2 runs (88 to 90 atoms): 1 to 2 s each on one shared H100.", "rev-vdW-DF2 relaxation of a slab in our DFT code, 10 runs (88 to 90 atoms): 73 to 547 s each on 16 vCPUs (AMD EPYC, Intel Xeon).", "rev-vdW-DF2 single point on a slab in our DFT code, with a search for lower electronic states, 3 runs (88 to 90 atoms): 33 to 972 s each on 16 vCPUs (AMD EPYC).", "a search for a fragment's poses with the learned potential PET-MAD (74 atoms): 110 s on 16 vCPUs (AMD EPYC).", "a search for a fragment's poses among spectators with the learned potential PET-MAD (90 atoms): 1,122 s on 16 vCPUs (Intel Xeon).", "r²SCAN+rVV10 single point on a slab in our DFT code, with a search for lower electronic states, 2 runs (88 to 90 atoms): 369 to 715 s each on 16 vCPUs (AMD EPYC, Intel Xeon).", "optB88-vdW single point on a slab in our DFT code, with a search for lower electronic states, 2 runs (88 to 90 atoms): 50 to 79 s each on 16 vCPUs (AMD EPYC).", "RPBE single point on a slab in our DFT code, with a search for lower electronic states, 2 runs (88 to 90 atoms): 64 to 65 s each on 16 vCPUs (AMD EPYC).", "rev-vdW-DF2 force constants of an adsorbate by finite differences in our DFT code (90 atoms): 294 s on 16 vCPUs (AMD EPYC)."]}